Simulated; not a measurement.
{"formula": "NbAs", "space_group": "I4_1md", "property": "dilute substitutional solute", "of": {"solute": "Ba"}, "method": {"name": "r²SCAN supercell, relaxed in a fixed cell and corrected for its strain", "program": "our DFT code", "known_error": "In pure non-magnetic metals, plain r²SCAN missed 22 measured heats of solution by 0.13 eV on average and up to 0.5, 32 changes of volume by 0.6 Å³ and up to 3.8, with transition metals' the worst, and 18 bindings with a vacancy by 0.07 eV and up to 0.2, and all three heats at saturation were 0.3 to 0.7 eV too high; no compound was checked."}, "notes": ["One atom of Ba took the place of one of Nb or As in a supercell of 48 atoms that repeats every 9.8 Å, and the atoms were relaxed in the fixed cell. Each of two unlike sites was calculated.", "No site between the atoms was calculated. Each relaxation kept its starting symmetry, so a lower form with less would have been missed. Zero-point motion and the entropy of vibrations are left out."], "caution": "Some of these results are doubtful; see the notes after them.", "values": {"replaces": "Nb", "heat_of_solution_from_its_element_eV": 3.29, "chemical_potential_of_the_replaced_atom_for_that_heat_from_its_element_eV": -1.35, "heat_of_solution_at_saturation_eV": 5.65, "change_of_volume_Å3_per_solute_atom": 24.6}, "structure": {"cell": {"a": 3.458, "c": 11.763}, "sites": [["Nb", "4a", 0, 0, 0], ["As", "4a", 0, 0, 0.4178]], "relaxed_in": "r²SCAN", "starting_structure": "a measured one from the Crystallography Open Database"}, "ground_state": {"method": "r²SCAN", "program": "our DFT code", "energy_above_hull_meV_per_atom": 0, "magnetic_order": "none"}, "notes_on_the_results": {"notes": ["Its heat of solution on Nb is 3.29 eV, counted from bcc Ba (space group Im-3m). That is for the growth of the host that favours the solute most, with a chemical potential, counted from the element at 0 K, of −1.35 eV for Nb, in equilibrium with solid NbAs₂ from the Materials Project. It would be 5.51 eV on As, in the growth that favours each. So those differences aren't site preferences. In a growth in which the host is poorest in Nb, the Ba prefers the site of Nb to that of As by 3.24 eV. In a growth in which the host is poorest in As, the Ba prefers the site of Nb to that of As by 1.22 eV. At saturation the heat on Nb is 5.65 eV, with chemical potentials, counted from the elements at 0 K, of −1.98 eV for Ba and −0.96 eV for Nb, in equilibrium with solid BaAs (structure by analogy). That heat depends on how stable solid BaAs really is, for which only a predicted structure was used. The higher that is, the less dissolves.", "Relaxing moves the nearest atoms: 6 As by 0.21 Å outwards on average. By the cell's stress and the host's bulk modulus, each atom of Ba would swell the crystal by 24.6 Å³, or 140% of a mean atom's volume. For the fixed cell's strain, 0.25 eV has been taken off its energy there. For so large a misfit, larger cells changed the heats by up to 0.2 eV in our tests. The Ba itself has next to no moment. The cell has a net moment of 1.63 μB. The host's largest moments, up to 0.28 μB, are on 2 Nb at 3.4 Å from the solute's site. The heat is that of this magnetic state, though a real metal may screen such moments, and the functional may overstate them.", "Only the neutral solute was calculated. The host's bands only touch or overlap slightly, so the real crystal may have a gap, and a charged solute may then cost less.", "The remaining notes are on the crystal's structure and ground state.", "Only estimates put some other structures of this formula higher, so one may still be lower. They rest partly on a stored DFT result in ABINIT's r²SCAN, shifted by a fit to the scale of our DFT code's r²SCAN, and partly on a structure that a learned potential relaxed, and DFT didn't.", "The ground state's bands, in r²SCAN, touch or overlap only slightly, and that functional can close a real gap."]}, "run_times": {"this_property": ["Choice of a supercell: 3 s on 16 vCPUs (AMD EPYC).", "Our DFT code, r²SCAN single point, 7 runs: from 20 s (4 atoms, 2,304 k-points) to 11 min (48 atoms, 192 k-points, spin-polarised) on 16 vCPUs, summing to 20 min.", "Our DFT code, r²SCAN relaxation in a fixed cell, 5 runs (48 atoms, 3×3×3 k-mesh): from 51 s (4 steps) to 2.6 min (spin-polarised, 5 steps) on 16 vCPUs, summing to 7.0 min.", "Together these used 7.3 vCPU-hours.", "Its runs, timed or not, include those on the perfect crystal, but not any shared ones behind its elements' energies and its competing phases."]}}